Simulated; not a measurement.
{"formula": "Ba3Sr3Sb2N2", "space_group": "P6_3/mmc", "property": "Seebeck coefficient against doping and temperature", "of": {"carriers": "holes"}, "method": {"name": "Boltzmann equation at a constant relaxation time, on r²SCAN's bands with spin–orbit coupling and without rVV10", "program": "The DFT code and BoltzTraP2 26.3.1", "known_error": "In our tests on 18 doped crystals with gaps under 1 eV in r²SCAN, it missed 76 measured coefficients by 24 μV/K in the median, and nine in ten by under 100. Our checks add no k-points between the lines that a note describes, so a value can occasionally be off by several times what they show, above all where many bands cross near an edge, as in a supercell."}, "notes": ["Each mass is that of one parabolic band with as many holes and the same conductivity or Seebeck coefficient. Those are of the holes alone, and count the undoped crystal's own among them.", "The values without an axis are for grains of all orientations side by side.", "While one sign of carrier conducts, the coefficient depends on how the relaxation time changes with energy, and not on its length. The second set of values has scattering in proportion to the density of states, which in doped crystals missed measurements by more, nearly always falling short, and sometimes had the wrong sign.", "Doping only moves the Fermi level in the static crystal's bands, which is crude at 10²¹ per cm³. Phonon drag and polarons are left out, and whether the crystal can be so doped or so heated isn't calculated.", "The remaining notes are on the crystal's structure and ground state.", "Without spin–orbit coupling, a narrow gap in r²SCAN+rVV10 of a compound of Sb, Te, Hg or Tl can be too wide as well as too narrow."], "caution": "Some of these results are doubtful; see the notes after them.", "structure": {"cell": {"a": 7.428, "c": 12.553}, "sites": [["Ba", "6h", 0.8277, 0.6554, 0.25], ["Sr", "6g", 0.5, 0, 0], ["Sb", "2a", 0, 0, 0], ["Sb", "2c", "1/3", "2/3", 0.25], ["N", "4f", "1/3", "2/3", 0.6147]], "relaxed_in": "r²SCAN+rVV10", "starting_structure": "a calculated one from the Materials Project"}, "values": {"net_doping_per_cm3": [1e+18, 1e+19, 1e+20, 1e+21], "seebeck_coefficient_microvolt_per_K": {"300 K": [347, 169, 74, 45], "600 K": [475, 286, 143, 71], "900 K": [522, 376, 208, 94]}, "seebeck_coefficient_with_scattering_by_density_of_states_microvolt_per_K": {"300 K": [280, 103, 11, -24], "600 K": [380, 189, 42, -34], "900 K": [440, 260, 88, -23]}, "seebeck_coefficient_by_axis_microvolt_per_K": {"a": {"300 K": [352, 176, 81, 39], "600 K": [486, 297, 150, 63], "900 K": [515, 383, 211, 87]}, "c": {"300 K": [342, 163, 66, 52], "600 K": [463, 274, 135, 83], "900 K": [529, 368, 204, 103]}}, "conductivity_over_relaxation_time_1e18_per_ohm_m_s": {"300 K": [0.081, 0.75, 5.2, 28], "600 K": [0.061, 0.59, 4.7, 24], "900 K": [0.047, 0.43, 3.7, 21]}, "conductivity_over_relaxation_time_by_axis_1e18_per_ohm_m_s": {"a": {"300 K": [0.059, 0.55, 4.3, 24], "600 K": [0.047, 0.46, 3.9, 21], "900 K": [0.038, 0.35, 3.1, 17]}, "c": {"300 K": [0.13, 1.1, 7.0, 36], "600 K": [0.089, 0.85, 6.2, 32], "900 K": [0.065, 0.6, 4.9, 28]}}, "undoped_seebeck_coefficient_microvolt_per_K": {"600 K": 87, "900 K": -18}, "undoped_seebeck_coefficient_with_scattering_by_density_of_states_microvolt_per_K": {"600 K": 542, "900 K": 309}, "undoped_seebeck_coefficient_by_axis_microvolt_per_K": {"a": {"600 K": -25, "900 K": -120}, "c": {"600 K": 233, "900 K": 142}}, "undoped_conductivity_over_relaxation_time_1e18_per_ohm_m_s": {"600 K": 0.00041, "900 K": 0.016}, "undoped_conductivity_over_relaxation_time_by_axis_1e18_per_ohm_m_s": {"a": {"600 K": 0.00034, "900 K": 0.015}, "c": {"600 K": 0.00053, "900 K": 0.019}}, "undoped_carriers_of_each_sign_per_cm3": {"600 K": 3800000000000000.0, "900 K": 1.9e+17}, "fermi_level_below_the_valence_band_top_eV": {"300 K": [-0.04, 0.04, 0.17, 0.41], "600 K": [-0.15, -0.02, 0.14, 0.38], "900 K": [-0.3, -0.12, 0.08, 0.34]}, "conductivity_mass_in_electron_masses": {"300 K": [0.35, 0.38, 0.54, 1.0], "600 K": [0.46, 0.48, 0.61, 1.2], "900 K": [0.64, 0.65, 0.76, 1.4]}, "seebeck_mass_in_electron_masses": {"300 K": [0.32, 0.34, 0.55, 1.5], "600 K": [0.43, 0.45, 0.62, 1.2], "900 K": [0.61, 0.62, 0.74, 1.1]}, "highest_power_factor_over_relaxation_time_1e10_W_per_m_K2_s": {"300 K": 5.5, "600 K": 13, "900 K": 20}, "doping_at_that_power_factor_per_cm3": {"300 K": 1e+21, "600 K": 7e+20, "900 K": 5e+20}, "seebeck_coefficient_at_that_power_factor_microvolt_per_K": {"300 K": 45, "600 K": 80, "900 K": 126}, "with_a_coefficient_of_at_least_100_microvolt_per_K": {"highest_power_factor_over_relaxation_time_1e10_W_per_m_K2_s": {"300 K": 2.4, "600 K": 12}, "doping_at_that_power_factor_per_cm3": {"300 K": 4e+19, "600 K": 3e+20}, "seebeck_coefficient_at_that_power_factor_microvolt_per_K": {"300 K": 101, "600 K": 101}}, "gap_of_these_bands_eV": 0.94}, "ground_state": {"method": "r²SCAN+rVV10", "program": "dft", "energy_above_hull_meV_per_atom": 12, "magnetic_order": "none"}, "notes_on_the_results": {"notes": ["The undoped crystal's own electrons and holes change the coefficient by 10 μV/K or more up to 10¹⁸ per cm³ at 900 K, and the second set's often at heavier doping and lower temperature too. Those values hang on the gap, and on giving electrons and holes the same relaxation time. r²SCAN usually makes a gap too narrow. HSE06 gives these bands a gap of 1.25 eV.", "The bands have a gap of 0.94 eV, against a gap of 0.99 eV without spin–orbit coupling.", "The sums count the calculated bands' states within 1.2 eV of the band edges, with BoltzTraP2's limit on the Fermi function's argument (fd._FD_XMAX) set to 60. For the second set, our script finds the mean squared velocity at each energy in bins of 0.005 meV, on up to eight randomly shifted k-meshes.", "BoltzTraP2 interpolated the bands from 91 k-points that symmetry leaves distinct, and misses further points near the edges by about 2 meV. The crystal's lattice planes lie up to 12.6 Å apart, so each k-point near a band edge was put on a line of 12 across the zone, at right angles to those planes. As a check, the sums were repeated with lines of half as many, and with a Fourier series that is smoother from one line to the next, each time with other random shifts. That changes the given tables of Seebeck coefficients and conductivities by 4% or less, with a coefficient's size taken as at least 86 μV/K and at most 500.", "The undoped values hang on the gap, and the coefficient above all on the assumption that electrons and holes have the same relaxation time. At 900 K the two sets disagree even in its sign, so the bands alone don't settle it. At 600 K they hold only for a perfect crystal, since a real one's defects can outnumber so few carriers. At 300 K so few carriers cross the gap that they aren't given.", "The highest power factor is sought among the dopings of 10¹⁷ to 10²¹ per cm³ that give the coefficient the carriers' own sign, and leave the Fermi level within 0.5 eV of the gap. At 300 K it is still rising at one of those limits. At 300 and 600 K its coefficient is under 100 μV/K in size, so the carriers' own conduction of heat would leave a poor thermoelectric."]}, "run_times": {"this_property": ["r²SCAN single point, 2 runs (20 atoms): 14 s (18 k-points) and 14 s (75 k-points) on 4 vCPUs (Intel Xeon 6975P-C).", "r²SCAN single point with band energies, 2 runs (20 atoms, 75 k-points): 14 s (bands at 3 k-points) and 87 s (bands at 48 k-points) on 4 vCPUs (Intel Xeon).", "r²SCAN+SOC single point with band energies, 3 runs (20 atoms, 48 k-points): from 31 s (bands at 10 k-points) to 88 s (bands at 37 k-points) on 16 vCPUs (Intel Xeon), summing to 2.5 min.", "r²SCAN+SOC single point with band energies (20 atoms, 48 k-points, bands at 61 k-points): 75 s on 16 vCPUs (Intel Xeon).", "BoltzTraP2, band interpolation and Boltzmann transport, 3 runs (20 atoms, 22 bands): from 7 s (91 irreducible k-points) to 12 s (70 irreducible k-points) on 4 vCPUs (AMD EPYC), summing to 28 s.", "Together these used 71 vCPU-minutes."]}}